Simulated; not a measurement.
{"formula": "AgSO4", "space_group": "P-1", "property": "magnetic ground state among collinear orders", "method": {"name": "r²SCAN", "program": "dft", "known_error": "On insulators without a U in our tests, it told rightly whether a magnet has a net moment or is an antiferromagnet in 124 of 135, missed measured ordered moments by 0.4 μB on average, and gave an order to 9 of 22 that really have none. Its competing phases and elements may have used one too. Put on one zero, their energies agreed within 0.13 meV per atom in nine of ten, but about one magnetic run in fifty ended in another state."}, "notes": ["The moments are spins alone, and a site's is that within a sphere whose radius is about 0.4 of its atom's shortest bond.", "A label such as Ag1 counts that element's sites, in the structure's order."], "caution": "Some of these results are doubtful; see the notes after them.", "structure": {"cell": {"a": 4.683, "b": 4.774, "c": 8.202, "alpha": 74.15, "beta": 84.31, "gamma": 68.44}, "sites": [["Ag", "1a", 0, 0, 0], ["Ag", "1f", 0.5, 0, 0.5], ["S", "2i", 0.0832, 0.6058, 0.7408], ["O", "2i", 0.0935, 0.2827, 0.7611], ["O", "2i", 0.2262, 0.6156, 0.8916], ["O", "2i", 0.2376, 0.1692, 0.2704], ["O", "2i", 0.2556, 0.6756, 0.5839]], "relaxed_in": "r²SCAN", "starting_structure": "a calculated one from the Materials Project"}, "values": {"magnetic_order": "antiferromagnetic", "kind_of_order_is_decided_in_this_method": true, "net_moment_μB_per_formula_unit": 0.0, "site_moments_μB": {"Ag1": [0.42, -0.42], "Ag2": [0.44, -0.44], "O1": [0.04, -0.04], "O2": [0.05, -0.05], "O3": [0.07, -0.07], "O4": [0.05, -0.05]}, "list_of_orders": [{"order": "the ground state's order (spins opposed in none of the Ag1–Ag2 pairs at 4.47 Å, all of the Ag1–Ag1 pairs at 4.72 Å and all at 4.79 Å)", "energy_meV_per_magnetic_atom": -50}, {"order": "spins opposed in all of the Ag1–Ag2 pairs at 4.47 Å, none of the Ag1–Ag1 pairs at 4.72 Å and none at 4.79 Å", "energy_meV_per_magnetic_atom": -47}, {"order": "spins opposed in all of the Ag1–Ag2 pairs at 4.47 Å, all of the Ag1–Ag1 pairs at 4.72 Å and none at 4.79 Å", "energy_meV_per_magnetic_atom": -45}, {"order": "parallel spins", "energy_meV_per_magnetic_atom": 0}]}, "ground_state": {"method": "r²SCAN", "program": "dft", "energy_above_hull_meV_per_atom": 0}, "notes_on_the_results": {"notes": ["By their coarse meshes of k-points, the list's energies can be several meV off.", "Spins are parallel out to 4.52 Å, and opposed in all of the Ag1–Ag1 pairs at 4.68 Å and in all of the Ag2–Ag2 pairs at 4.68 Å. The spins form alternating (111) layers, 3.8 Å apart.", "This is the lowest state found from 13 collinear starts. The list's distances and energies, per Ag, are from rougher runs with fewer k-points, on the structure relaxed from parallel spins. With the two compared states relaxed and with the full k-points, this state lies 52 meV per Ag below parallel spins. The list leaves out further states, from −45 up. In the list, the state at 0 is a metal.", "Without a U, the gap in r²SCAN of a compound with moments on an open d shell can be several times too narrow."]}}